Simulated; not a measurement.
{"formula": "K2CeNpN4", "space_group": "P2/m", "property": "Bader charges", "method": {"name": "r²SCAN, with Bader's analysis of the density", "program": "our DFT code", "known_error": "In our tests on over 100 crystals, our DFT code's and VASP's mean charges of an element differed by 0.01 e in the median, and by about 0.3 e at most, in perchlorates, where our DFT code's match a calculation with all the electrons."}, "notes": ["A Bader charge is not an oxidation state: in a salt it's usually smaller, and in an alloy it also counts how the atoms share the space.", "Our own script averages the atoms' charges, and gives any maximum of the density on a bond between two like atoms of a non-metal or metalloid to those atoms.", "The values leave out spin–orbit coupling.", "The remaining notes are on the crystal's structure and ground state.", "A partly filled 5f shell has several states in r²SCAN, and a calculation can end in one that is up to 0.1 eV per atom above the lowest, with another gap and another ranking of the magnetic orders.", "The ground state's moments on neptunium are the spins alone, without the orbital moments that spin–orbit coupling brings. The real moments on neptunium, and their order, may be quite different, or they may vanish.", "r²SCAN puts the filled 5f levels of neptunium too high and the empty ones too low, so the real gap may be much wider than r²SCAN's.", "With spin–orbit coupling a gap in r²SCAN is usually too narrow, so it needn't be nearer the real one than the gap without.", "r²SCAN can choose the wrong magnetic order, or give one to a crystal that really has none."], "values": {"mean_charges_e": {"K": 0.77, "Ce": 2.01, "Np": 2.29, "N": -1.46}, "mean_basin_volumes_Å3": {"K": 19.9, "Ce": 17.5, "Np": 16.0, "N": 16.3}}, "structure": {"cell": {"a": 6.075, "b": 3.593, "c": 6.635, "beta": 107.26}, "sites": [["K", "1a", 0, 0, 0], ["K", "1e", 0.5, 0.5, 0], ["Ce", "1f", 0, 0.5, 0.5], ["Np", "1g", 0.5, 0, 0.5], ["N", "2m", 0.2562, 0, 0.6605], ["N", "2n", 0.2907, 0.5, 0.3359]], "relaxed_in": "r²SCAN", "starting_structure": "a calculated one from the Alexandria database"}, "ground_state": {"method": "r²SCAN", "program": "our DFT code", "energy_above_hull_meV_per_atom": 0, "magnetic_order": "antiferromagnetic"}, "run_times": {"this_property": ["Our DFT code, r²SCAN single point with Bader charges (16 atoms, 147 k-points, spin-polarised): 35 s on 16 vCPUs (Intel Xeon)."]}}